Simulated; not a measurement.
{"formula": "GdRhSi", "space_group": "Pnma", "property": "altermagnetism and spin splitting", "method": {"name": "r²SCAN", "program": "dft", "known_error": "Its classing of a given order agreed with a second analysis for all 137 antiferromagnets in our tests, so it is as sure as the calculated order and structure."}, "notes": ["These values belong to the calculated collinear order, which may well not be the real one, and another order would have others.", "The remaining notes are on the crystal's structure and ground state.", "r²SCAN can choose the wrong magnetic order in a metal."], "caution": "The crystal's structure or ground state is in some doubt; see the notes after the results.", "structure": {"cell": {"a": 7.032, "b": 4.288, "c": 7.253}, "sites": [["Gd", "4c", 0.0066, 0.25, 0.1841], ["Rh", "4c", 0.3519, 0.25, 0.9293], ["Si", "4c", 0.1988, 0.25, 0.6048]], "relaxed_in": "r²SCAN", "starting_structure": "a calculated one from the Open Quantum Materials Database"}, "values": {"is_altermagnet": false, "largest_spin_moment_within_a_sphere_μB": 7.1, "best_other_order_less_best_altermagnet_meV_per_magnetic_atom": -7.5}, "ground_state": {"method": "r²SCAN", "program": "dft", "energy_above_hull_meV_per_atom": 16, "magnetic_order": "antiferromagnetic", "kind_of_order_is_decided_in_this_method": false}, "notes_on_the_results": {"notes": ["In the calculated order, spins are parallel out to 3.43 Å, and opposed in half of the Gd–Gd pairs at 3.64 Å and in none at 4.29 Å. The real crystal's pattern can be another.", "It isn't an altermagnet, since a translation takes one spin's atoms to the other's, which makes the two spins' bands the same at every k-point. Of the orders that were searched, the best altermagnet lies 7.5 meV per Gd higher. That compares the best order of each sort on the structure and k-points of the search's rougher runs, and so leaves out what each gains by relaxing.", "The remaining notes are on the crystal's structure and ground state.", "Another structure of this formula, one built by analogy with a form of GdCoSi, in space group P4/nmm, lies 7 meV per atom below the crystal.", "The magnetic order is undecided, since the lowest states are too close to rank with confidence."]}}